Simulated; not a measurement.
{"formula": "CaCuSi2", "space_group": "Cmcm", "property": "orbital make-up of the electronic states", "method": {"name": "r²SCAN, with Löwdin's projections of the states", "program": "our DFT code", "known_error": "In our tests on 61 crystals, our DFT code and VASP agreed within 0.05 eV on a centre and 1 point on a share nine times in ten, but another choice of orbitals often changes a share by 10 to 60% of itself, and typically moves a centre by 0.1 eV, or by 0.3 for an early metal's d and 0.7 for a metal's p."}, "notes": ["Our DFT code projects the states on free atoms' orbitals, made orthogonal by Löwdin's method, and our own script averages over energy, so counts and shares are approximate.", "A shell's centre is the mean energy of the middle 80% of its filled states, over all its element's atoms, and its marks are the means around their 10% and 90% points. Its count includes its share of the bonds, so a formally empty shell has one too.", "Energies are from the Fermi level, and states are counted down to −12 eV, or −17 for Si 3p. A shell may have gaps between its marks, so its centre is a mean and needn't be a level. Weight in a distant band can pull a mark far out, and the centre too.", "Densities of states are of both spins, and are converged to about 5%, except beside narrow peaks and in dips. Those at the Fermi level are averaged over about 0.1 eV, so beside a steep edge they take in its tail.", "The rest of the states lies in shells that aren't named, such as most elements' outer s, or in no orbital, as between the atoms. Most metals' empty p shells aren't projected on, so their neighbours' counts and shares take in part of that weight.", "The empty d shell of Ca is projected on for the shares, and not for the counts.", "The d shell of Ca is wide enough to take in part of the neighbours' states, so its weight at the Fermi level can be too high."], "structure": {"cell": {"a": 4.106, "b": 17.456, "c": 3.899}, "sites": [["Ca", "4c", 0, 0.1057, 0.25], ["Cu", "4c", 0, 0.3281, 0.25], ["Si", "4c", 0, 0.4623, 0.25], ["Si", "4c", 0, 0.7512, 0.25]], "relaxed_in": "r²SCAN", "starting_structure": "a calculated one from the Open Quantum Materials Database"}, "values": {"filled_shells": {"Cu 3d": {"electrons_per_atom": 9.7, "centre_eV": -4.04, "lower_mark_eV": -5.0, "upper_mark_eV": -2.8}, "Si 3p": {"electrons_per_atom": 3.3, "centre_eV": -3.44, "lower_mark_eV": -7.6, "upper_mark_eV": -0.9}}, "states_at_the_fermi_level_per_eV_per_atom": 0.26, "mean_states_per_eV_per_atom_in_ranges_from_the_fermi_level": {"−1.5 to 0 eV": 0.34, "−0.3 to 0 eV": 0.25, "0 to 0.3 eV": 0.28, "0 to 1.5 eV": 0.24}, "shares_at_the_fermi_level_percent": {"Si 3p": 50, "Ca 3d": 24, "Cu 3d": 10, "the rest": 16}, "states_at_the_fermi_level_per_eV_per_atom_of_its_element": {"Ca 3d": 0.25, "Cu 3d": 0.1, "Si 3p": 0.26}}, "ground_state": {"method": "r²SCAN", "program": "our DFT code", "energy_above_hull_meV_per_atom": 39, "magnetic_order": "none"}, "notes_on_the_results": {"notes": ["Within 1.5 eV of the Fermi level the density of states, per eV and atom and averaged over about 0.1 eV, is highest (0.53) at the lower end of that range. Within 1.5 eV of the Fermi level it is lowest (0.18) at +0.95 eV."]}, "run_times": {"this_property": ["Our DFT code, r²SCAN single point with density of states, 2 runs (8 atoms, 9×9×9 k-mesh, 17×17×17 k-mesh for the density of states): 16 to 23 s each on 16 vCPUs (AMD EPYC).", "Of these, the runs added for the analysis of the shells (methods run: r²SCAN) used 6.1 vCPU-minutes.", "Of these, the runs added for the analysis of the Fermi level (methods run: r²SCAN) used 4.3 vCPU-minutes.", "A calculation may also rest on runs that weren't added for it."]}}